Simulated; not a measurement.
{"property": "binding of a point defect to a dislocation", "host": "InP", "host_structure": "zinc-blende", "dislocation": "Lomer edge dislocation", "burgers_vector": "1/2⟨110⟩, 4.18 Å long", "line": "⟨110⟩", "glide_plane": "{001}", "core": "P core", "form": "5/7 ring (rings as seen along the line)", "defect": "Si in place of P", "series": ["Substitutes for P, and its vacancy, at the Lomer edge dislocation (P core) in InP, by defect", "Si in place of P at the dislocations of InP, by dislocation"], "definition": "The defect's energy in the perfect crystal less that at its best place found at the core, each over the same cell without it, so that a positive value means attraction. The defect is defined by the atoms added and removed, and may take any shape. The main value has the Fermi level at the middle of each method's own gap, and on each side the charge that HSE06 makes stable there, among those found. The cores' own bands keep their filling.", "cell": "A periodic cell of 560 atoms, 16.7 Å long along the line, has two straight dislocations of opposite sign. Each lies 21 Å from the nearest other, and the cell was strained to cancel its mean stress, except along the line. The two cores are chemically unlike, and can carry opposite charges, which shifts each one's electrostatic potential. One dislocation takes the defect.", "method": "Plane-wave PAW DFT in our DFT code, at 0 K, with no vibrations or spin–orbit coupling. Every run has a cutoff of 330 eV (the middle of its fade, and below the program's default for many elements) and Gaussian smearing of 0.01 eV. r²SCAN relaxed the structures, at its own lattice. The values in HSE06 and a dielectric-dependent r²SCAN hybrid (10.3% exact exchange, which is 1/ε∞ in r²SCAN) are single points on those. Each supercell's energy follows our DFT code's search for lower electronic states, magnetic ones included. The reference is a perfect supercell of 576 atoms with the same length along the line. Forces are under 0.02 eV/Å, at the k-point (¼, ¼, ¼). Charged cells have Kumagai and Oba's correction, with r²SCAN's static permittivity (a mean of 12.7), and the two cells are aligned by the potential at the atoms farthest from the cores. A charge counts only where our own test finds its carriers bound to the defect, and not spread through the cell or along a core. A carrier that only a hybrid's own relaxation would trap is missed.", "search": "At the core the learned potential PET-MAD made 55 relaxations, from unlike sites and from random leaps. At each charge of the main search another learned potential relaxed 35 starts. DFT relaxed 10 structures: the lowest of those and some sites picked for their strain or bonding, and at other charges its own lowest and some with a bond opened. The perfect crystal was searched likewise, with 5 in DFT.", "known_errors": "This kind of calculation missed its small check against measurements. In Si, r²SCAN binds neutral O 44% and neutral B 90% more strongly than measured, and neutral Au 53% more weakly, though measurements average over sites. A weaker check of sites, mostly against images of nitride alloys, passed with 9 of 10: in eight cases in GaN, AlN and diamond (four from one experiment) r²SCAN puts the solute on the observed side of the core, as its size alone would, and in GaN it picks the dislocation that gathers more Al, but not the one that gathers more Mg. Binding energies in other hosts, and the charge levels, are unchecked. In 15 repeats, a cell with 1.8 times the atoms changed r²SCAN's binding by 0.025 eV (3%) on average, and by up to 0.08 eV (20%) for a charged dopant in GaAs. In 5, a longer line changed it by 0.016 eV (1%) on average. In 29 random cases, two searches from different seeds, one twice as wide and neither with exchanges of atoms, gave main values within 0.05 eV in 25. For a vacancy and an interstitial in SiC they differed by 0.6 and 0.7 eV (19 and 66%). In 6 cases the energy at some charge differed by over 0.1 eV, so the other charges and the levels are less sure. On 67 bindings in 14 semiconductors, r²SCAN in VASP differed by 0.024 eV (2%) on average, and at most by 0.18 eV (43%), for Cu in InP. That leaves out five in which VASP ended in another spin state, and those in which it gave no value. In 58 tests of r²SCAN, PBEsol and RPBE on small cells, these settings gave forces within 0.5% of those at 600 eV with the default cores.", "doubts": ["A charged defect's binding here includes the electrostatic potential of a charged line, which depends on the distance to the other core, and in a real crystal on its screening.", "Some of these results are doubtful; see the notes after them."], "charge": {"at_the_core": -1, "in_the_perfect_crystal": -1}, "binding_energy_eV": {"r²SCAN": 0.86, "HSE06": 0.89, "dielectric-dependent r²SCAN hybrid": 0.9}, "agreement": "All find attraction. They span 0.04 eV, or 5% of their mean size.", "by_charge": {"+1": {"r²SCAN at the core": "changes the other dislocation's bonds, probably by passing carriers to it", "r²SCAN in the perfect crystal": "leaves holes in a band"}, "0": {"r²SCAN at the core": "changes the other dislocation's bonds, probably by passing carriers to it", "r²SCAN in the perfect crystal": "4 In at 2.54–2.57 Å, 1.0 μB"}, "−1": {"r²SCAN at the core": "1 P + 3 In at 2.29–2.56 Å, 0.0 μB", "r²SCAN in the perfect crystal": "4 In at 2.53 Å, 0.0 μB", "binding_eV": {"r²SCAN": 0.86, "HSE06": 0.89}}}, "charge_levels": {"about": "Transitions between the charges that count, in eV above the perfect crystal's valence edge, so with no shallow, hydrogen-like ones. HSE06 has only the charges that r²SCAN makes stable in or near its gap, at the core or in the crystal. The core's are given only within the window in which the clean core stays neutral, as judged by the clean array's bands and by opening a bond to trap two carriers.", "r²SCAN": {"crystal's_gap": 1.03, "in_the_perfect_crystal": {"0/−1": 0.08}, "window": [0.37, 0.61], "at_the_core": "none found", "binding_eV_with_the_Fermi_level_at_the_window's_ends": [0.86, 0.86]}, "HSE06": {"crystal's_gap": 1.36, "in_the_perfect_crystal": {"0/−1": 0.14}, "window": [0.44, 0.91], "at_the_core": "none found", "binding_eV_with_the_Fermi_level_at_the_window's_ends": [0.89, 0.89]}}, "by_place": {"about": "r²SCAN's binding at each unlike place that it relaxed, with the charge −1 there and in the perfect crystal. ", "columns": ["x from the core's middle (Å)", "y", "the clean site's volume (% over the crystal's)", "nearest atoms", "binding (eV)"], "rows": [[1.1, 0.2, -3.0, "1 P + 3 In at 2.29–2.56 Å", 0.86], [2.3, -3.2, 9.9, "4 In at 2.57–2.65 Å", 0.67], [5.0, -0.2, 3.1, "4 In at 2.54–2.65 Å", 0.42], [10.4, -9.3, -0.3, "4 In at 2.52–2.54 Å", 0.0, "between the dislocations"], [0.0, 3.4, -10.0, "4 In at 2.46–2.47 Å", -0.43]]}, "structures_in_r²SCAN": {"about": "Of the main states. Atoms are given in Å from the guest, with z along the line, and at the core y normal to {001}. The crystal's nearest neighbours are 2.56 Å apart. A Löwdin charge depends on its basis, and suits only a comparison of the two places.", "clean_core": {"period_ang": 4.18, "in_8.35_ang_of_line": {"rings_of_3_4_5_or_7_atoms": {"5": 4, "7": 4}, "atoms_without_their_four_usual_neighbours": {"P bonded to 3 In and 1 P": 4}}, "shortest_and_longest_bonds_ang": {"In–P": [2.47, 2.72], "P–P": [2.23, 2.23]}, "least_and_greatest_bond_angle_deg": [92, 129]}, "at_the_core": {"ang_from_the_core's_middle": 1.1, "side": "level with its middle", "clean_site's_Voronoi_volume_percent_over_the_crystal's": -3.0, "clean_site's_neighbours": {"In": 3, "P": 1}, "electron's_potential_energy_at_the_clean_site_over_the_far_atoms'_eV": -0.81, "nearest_atoms": "1 P + 3 In at 2.29–2.56 Å", "ang_off_its_site": 0.04, "host_atoms_that_moved_over_0.3_bonds": 0, "Lowdin_charge_e": -0.11, "moment_added_to_the_cell_muB": 0.0, "charge_correction_eV": 0.05, "atoms": ["Si 0.00 0.00 0.00", "P -2.29 0.04 0.00", "In 1.55 -2.01 0.00", "In 0.69 1.39 -2.03", "In 0.69 1.39 2.03", "In -2.87 1.43 -2.07", "In -2.87 1.43 2.08", "P 3.89 -0.52 0.00", "P -1.08 3.13 -2.10", "P -1.08 3.13 2.10", "P 0.03 0.06 -4.19", "P 0.03 0.06 4.19", "P 1.24 -3.50 -2.10", "P 1.24 -3.50 2.11", "In -3.86 -1.96 0.00", "P 2.78 2.75 -2.11", "P 2.78 2.75 2.11", "In -1.10 4.46 0.00"]}, "in_the_perfect_crystal": {"nearest_atoms": "4 In at 2.53 Å", "ang_off_its_site": 0.0, "host_atoms_that_moved_over_0.3_bonds": 0, "Lowdin_charge_e": -0.29, "moment_added_to_the_cell_muB": 0.0, "charge_correction_eV": 0.05, "atoms": ["Si 0.00 0.00 0.00", "In -1.20 0.84 2.07", "In -1.19 0.85 -2.07", "In 2.39 0.84 0.00", "In 0.00 -2.53 0.00", "P -0.01 0.01 4.19", "P -0.01 0.01 -4.19", "P 2.44 3.42 0.00", "P -3.63 0.01 -2.11", "P -2.41 -3.44 0.00", "P 1.21 -3.44 2.09", "P -1.22 3.42 2.11", "P -3.63 0.01 2.11", "P -1.22 3.42 -2.11", "P 3.64 0.01 -2.09", "P 1.21 -3.44 -2.09", "P 3.64 0.01 2.09"]}}, "notes_on_the_results": {"doubts": ["So whatever happens over about 5 Å from a core may owe more to the cell than to a lone dislocation."]}, "run_times": ["r²SCAN relaxation of the host alone in the dipole's cell, with a search for lower electronic states, in our DFT code (560 atoms): 52 s on one H200.", "a search of a defect's sites and shapes, with the learned potential PET-MAD, 2 runs (560 to 576 atoms): 136 to 237 s each on 16 vCPUs (AMD EPYC, Intel Xeon).", "r²SCAN relaxation of the defect in the dipole's cell, with a search for lower electronic states, in our DFT code, 10 runs (560 atoms): 48 to 419 s each on one H100.", "relaxations with a learned potential, and not DFT, 6 runs (560 to 576 atoms): 5 to 8 s each on one shared H100.", "HSE06 single point of the defect in the dipole's cell, with a search for lower electronic states, in our DFT code, 2 runs (560 atoms): 115 to 117 s each on one H100.", "HSE06 single point of the host alone in the dipole's cell, with a search for lower electronic states, in our DFT code (560 atoms): 99 s on one H200.", "r²SCAN relaxation of carriers that the clean core traps, in the dipole's cell, with a search for lower electronic states, in our DFT code, 2 runs (560 atoms): 76 to 107 s each on one H200.", "dielectric-dependent r²SCAN hybrid single point of the defect in the dipole's cell, with a search for lower electronic states, in our DFT code (560 atoms): 148 s on one H100.", "dielectric-dependent r²SCAN hybrid single point of the host alone in the dipole's cell, with a search for lower electronic states, in our DFT code (560 atoms): 132 s on one H200.", "r²SCAN relaxation of the host alone in the perfect supercell, with a search for lower electronic states, in our DFT code (576 atoms): 46 s on one H100.", "r²SCAN relaxation of the defect in the perfect supercell, with a search for lower electronic states, in our DFT code, 5 runs (576 atoms): 54 to 109 s each on one H100.", "HSE06 single point of the defect in the perfect supercell, with a search for lower electronic states, in our DFT code, 2 runs (576 atoms): 117 to 177 s each on one H100.", "HSE06 single point of the host alone in the perfect supercell, with a search for lower electronic states, in our DFT code (576 atoms): 111 s on one H200.", "dielectric-dependent r²SCAN hybrid single point of the defect in the perfect supercell, with a search for lower electronic states, in our DFT code (576 atoms): 161 s on one H100.", "dielectric-dependent r²SCAN hybrid single point of the host alone in the perfect supercell, with a search for lower electronic states, in our DFT code (576 atoms): 148 s on one H200."]}